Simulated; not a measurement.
{"formula": "Na2CuGaF7", "space_group": "C2/c", "property": "orbital make-up of the electronic states", "method": {"name": "r²SCAN+U (U = 3 eV on Cu), with Löwdin's projections of the states", "program": "our DFT code", "known_error": "In our tests on eleven compounds of Cr to Ni, VASP's U, which acts on other orbitals than our DFT code's, gave the d states 1 to 9 points more of the valence edge, in one made the lowest empty state another band's, and moved the d states' centre up by up to 0.4 eV and the anion's p down by up to 0.6 in the five where those were compared, while another choice of orbitals often changes a share by 10 to 60% of itself."}, "notes": ["Our DFT code projects the states on free atoms' orbitals, made orthogonal by Löwdin's method, and our own script averages over energy, so counts and shares are approximate.", "A shell's centre is the mean energy of the middle 80% of its filled states, over all its element's atoms, and its marks are the means around their 10% and 90% points. Its count includes its share of the bonds, so a formally empty shell has one too.", "What a shell has below the lowest energy that is counted, as in the 2s bands of N, O and F, is left out, so its count can be short.", "Energies are from the valence-band top, and states are counted down to −12 eV, or −17 for Ga 4s. A shell may have gaps between its marks, so its centre is a mean and needn't be a level. Weight in a distant band can pull a mark far out, and the centre too.", "The U lowers the filled states of the shell that it acts on and raises the empty ones, so these figures depend on its size.", "The shares of the highest filled and the lowest empty state are means over any states that are degenerate with them. Those within 0.3 eV can differ, since a flatter band nearby can outweigh that state.", "The rest of the states lies in shells that aren't named, such as most elements' outer s, or in no orbital, as between the atoms. Most metals' empty p shells aren't projected on, so their neighbours' counts and shares take in part of that weight.", "The remaining notes are on the crystal's structure and ground state.", "In our tests on five chlorides and bromides, the gap in r²SCAN with a U was up to 1.5 eV too narrow. We have tested no fluoride, whose gap may be several eV too narrow.", "r²SCAN+U can choose the wrong magnetic order, or give one to a crystal that really has none."], "caution": "The crystal's structure or ground state is in some doubt; see the notes after the results.", "values": {"filled_shells": {"Cu 3d": {"electrons_per_atom": 9.1, "centre_eV": -2.96, "lower_mark_eV": -5.4, "upper_mark_eV": -0.9}, "Ga 4s": {"electrons_per_atom": 0.4, "centre_eV": -6.56, "lower_mark_eV": -7.1, "upper_mark_eV": -4.7}, "Ga 4p": {"electrons_per_atom": 0.5, "centre_eV": -4.47, "lower_mark_eV": -5.7, "upper_mark_eV": -2.9}, "F 2p": {"electrons_per_atom": 5.7, "centre_eV": -3.14, "lower_mark_eV": -5.3, "upper_mark_eV": -1.9}}, "shares_within_0.3_eV_of_the_valence_band_top_percent": {"Cu 3d": 58, "F 2p": 39, "the rest": 2}, "shares_within_0.3_eV_of_the_conduction_band_bottom_percent": {"Cu 3d": 80, "F 2p": 16, "the rest": 3}, "shares_of_the_highest_filled_state_percent": {"Cu 3d": 53, "F 2p": 45, "the rest": 2}, "shares_of_the_lowest_empty_state_percent": {"Cu 3d": 81, "F 2p": 15, "the rest": 3}}, "structure": {"cell": {"a": 12.389, "b": 7.251, "c": 12.79, "beta": 110.35}, "sites": [["Na", "4a", 0, 0, 0], ["Na", "4e", 0, 0.2303, 0.25], ["Na", "8f", 0.2469, 0.4572, 0.2504], ["Cu", "4b", 0, 0.5, 0], ["Cu", "4c", 0.25, 0.25, 0], ["Ga", "4d", 0.25, 0.25, 0.5], ["Ga", "4e", 0, 0.7586, 0.25], ["F", "8f", 0.0462, 0.0519, 0.6742], ["F", "8f", 0.0507, 0.43, 0.6775], ["F", "8f", 0.0917, 0.3106, 0.4599], ["F", "8f", 0.1218, 0.3276, 0.0522], ["F", "8f", 0.1567, 0.2352, 0.8488], ["F", "8f", 0.2057, 0.0173, 0.5363], ["F", "8f", 0.212, 0.1941, 0.3452]], "relaxed_in": "r²SCAN+U (U = 3 eV on Cu)", "starting_structure": "a calculated one from the Materials Project"}, "ground_state": {"method": "r²SCAN+U", "program": "our DFT code", "energy_above_hull_meV_per_atom": 6, "magnetic_order": "antiferromagnetic"}, "notes_on_the_results": {"notes": ["The remaining notes are on the crystal's structure and ground state.", "The electrons with a U may settle in several states, and this is the lowest that a search found in this cell."]}, "run_times": {"this_property": ["Our DFT code, r²SCAN+U single point with density of states (44 atoms, 5×5×5 k-mesh, 10×10×10 k-mesh for the density of states, spin-polarised): 19 min on 16 vCPUs (AMD EPYC)."]}}